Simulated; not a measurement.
{"formula": "SrYPd2P2", "space_group": "P-3m1", "property": "optical response and colour of a metal", "method": {"name": "r²SCAN", "program": "dft", "known_error": "In our tests on 21 metals, its reflectance near 633 nm missed the measured one by 4 percentage points in the median, but by 19 to 28 in copper, TiN and AuAl₂, and in an earlier test by 38 in VN."}, "notes": ["The spectrum is that of independent particles, without local fields or spin–orbit coupling. The free electrons' damping isn't calculated, but taken as 0.1 eV. The transitions between bands are smeared by 0.1 eV, and their lifetimes, which would smooth peaks and dips, are left out.", "A reflectance is a flat surface's at normal incidence, and the colour is that of its mirror reflection in daylight. They and ε are means over polarisations. The film is free-standing and has that mean ε, and the sunlight is AM1.5G. The sphere is far smaller than the wavelength, and a value for a range is a mean over photon energy.", "The lowest plasmon is taken as the first energy at which ε₁ rises through zero with an ε₂ under 2, or under 5 if that zero is sharp. The strongest peak of energy loss can lie far higher."], "structure": {"cell": {"a": 4.148, "c": 8.202}, "sites": [["Sr", "1a", 0, 0, 0], ["Y", "1b", 0, 0, 0.5], ["Pd", "2d", "1/3", "2/3", 0.2678], ["P", "2d", "1/3", "2/3", 0.7276]], "relaxed_in": "r²SCAN", "starting_structure": "a guess, made by putting other elements into a structure that a learned potential had relaxed, and scaling its cell"}, "values": {"unscreened_plasma_energy_of_free_electrons_eV": 3.9, "least_unscreened_plasma_energy_over_polarisations_eV": 0.5, "polarisation_of_plasmon_and_onset": "across c", "lowest_plasmon_eV": 1.29, "interband_onset_eV": null, "width_of_clear_window_above_plasmon_eV": 0.0, "reflectance_percent": {"450 nm": 40, "550 nm": 45, "633 nm": 52, "650 nm": 52}, "permittivity_at_633_nm": {"ε1": -0.04, "ε2": 16}, "interband_ε2": {"0.5 eV": 17, "0.75 eV": 15, "1 eV": 6.4, "1.25 eV": 1.1, "1.5 eV": 13, "2 eV": 15, "3 eV": 5.4, "5 eV": 6.1}, "plasmonic_quality_−ε1/ε2_at_633_nm": 0.0, "colour_CIELAB": {"L*": 73, "a*": 5, "b*": 9, "C*": 10}, "sunlight_absorbed_by_an_opaque_piece_percent": 51, "daylight_through_a_10_nm_film_percent": 39, "width_of_hyperbolic_range_eV": 0.96, "absorption_of_a_small_sphere_in_water_um2_per_um3": {"400 to 700 nm": 23, "700 to 1350 nm": 7.1}, "mean_interband_ε2_from_800_to_2500_nm": 9.5}, "ground_state": {"method": "r²SCAN", "program": "dft", "energy_above_hull_meV_per_atom": 0, "magnetic_order": "none"}, "notes_on_the_results": {"notes": ["The free electrons' plasma energy is 3.90 eV (4.8 across c and 0.5 along c). The plasmon is given for light polarised across c, where the crystal conducts best. With the transitions between bands, the lowest plasmon lies at 1.29 eV, where that polarisation's ε₁ rises through zero and ε₂, with the free electrons' part, is 2.6. With such a loss a zero counts only if its width is under a fifth of its energy, and this one's width is 0.07 eV, which depends on the assumed damping. By axis, the lowest plasmons are: 1.29 eV across c and none under 8 eV (a zero at 4.38 eV is too damped) along c.", "Up to 8 eV, the mean ε₂ of the transitions between bands has local peaks of 21 at 0.6 eV, 18 at 1.8 eV and 8.8 at 4.2 eV. For light polarised across c, the ε₂ of the transitions between bands is already over 1 at 0.3 eV, the lowest energy that is looked at, so no onset is given. It is over 1 at the plasmon, so no clear window, in which it would stay under 1, opens there.", "At 633 nm, by axis, ε is −4.3 + 16i across c and 8.4 + 17i along c. Depending on the polarisation, it reflects 56% across c and 46% along c, a contrast of 10 points.", "Between 0.5 and 5 eV, a small sphere of it in water absorbs with its most prominent peak at 1.25 eV, where its cross-section for each volume is 35 μm² per μm³ and ε is −3.3 + 2.6i for the polarisation that absorbs most. By 5 eV that cross-section has risen further, to 59. The sphere's plasmon needs ε₁ near −3.5 and a small ε₂.", "From 0.3 eV, the lowest energy that is looked at, to 1.26 eV the crystal is hyperbolic: ε₁ is negative for one polarisation and positive for another, and in both larger in size than ε₂. The loss matters least at 1.16 eV, where ε is −10 + 3.7i across c and 17 + 0.14i along c. Its upper end is set by the negative ε₁, and just beyond it ε is −1.8 + 2.5i across c."]}, "run_times": {"this_property": ["r²SCAN single point with independent-particle optics (6 atoms, 576 k-points, 90 bands, k·p interpolation between the k-points): 49 s on 4 vCPUs (AMD EPYC)."]}}